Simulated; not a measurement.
{"formula": "SrGdAgTe3", "space_group": "Cmcm", "property": "electric field gradients and quadrupole couplings", "method": {"name": "r²SCAN+rVV10", "program": "dft", "known_error": "In our tests on 74 crystals, none a known magnet or with a U, 83 quadrupole couplings lay typically 10% from the measured ones, but small ones can be far off, and in four salts with nearly degenerate d orbitals Fe's Mössbauer splittings were mostly 1.6 to 3 times too large."}, "notes": ["The gradients are for atoms at rest. Vzz is the tensor's principal value of largest size. A coupling is the size of eQVzz/h, for the isotope's tabulated quadrupole moment Q (Stone, IAEA, INDC(NDS)-0833, 2021). A site's number counts its element's sites in the structure's order.", "Spin–orbit coupling is left out, which can move the gradients at and beside Gd and Te. In our tests it moved some heavy elements' by next to nothing, and Bi's in Bi₂Se₃ by over half.", "The gradient at Gd is less sure than the known error says: in our tests on three metals, Gd's was 0.4 to 1.6 times the measured one.", "The gradients are those of the magnetic state, whose order, uneven filling of the orbitals or slight distortion can give a site a gradient or an asymmetry that the structure's symmetry forbids. Where it makes a site's atoms differ, the largest is given. An NQR line leaves out the hyperfine field of that order, which would split it.", "The remaining notes are on the crystal's structure and ground state.", "Without spin–orbit coupling, a narrow gap in r²SCAN+rVV10 of a compound of Sb, Te, Hg or Tl can be too wide as well as too narrow.", "With spin–orbit coupling a gap in r²SCAN+rVV10 is usually too narrow, so it needn't be nearer the real one than the gap without.", "r²SCAN+rVV10 can choose the wrong magnetic order, or give one to a crystal that really has none."], "caution": "The crystal's structure or ground state is in some doubt; see the notes after the results.", "structure": {"cell": {"a": 4.423, "b": 14.693, "c": 11.404}, "sites": [["Ag", "4c", 0, 0.4725, 0.25], ["Sr", "4c", 0, 0.7595, 0.25], ["Gd", "4a", 0, 0, 0], ["Te", "4c", 0, 0.0896, 0.25], ["Te", "8f", 0, 0.3566, 0.0576]], "relaxed_in": "r²SCAN+rVV10", "starting_structure": "a calculated one from the Alexandria database"}, "values": {"sites": {"Ag": {"Vzz_1e21_V_per_m2": 2.07, "asymmetry": 0.41}, "Sr": {"Vzz_1e21_V_per_m2": -2.33, "asymmetry": 0.19, "isotope": "87Sr", "quadrupole_coupling_size_MHz": 17.2, "highest_NQR_line_MHz": 2.86}, "Gd": {"Vzz_1e21_V_per_m2": 3.76, "asymmetry": 0.63, "Vzz_axis": "at 67° to its shortest bond (to Te)", "isotope": "155Gd", "quadrupole_coupling_size_MHz": 116, "highest_NQR_line_MHz": 61.5}, "Te1": {"Vzz_1e21_V_per_m2": -11.5, "asymmetry": 0.07}, "Te2": {"Vzz_1e21_V_per_m2": 14.5, "asymmetry": 0.17}}}, "ground_state": {"method": "r²SCAN+rVV10", "program": "dft", "energy_above_hull_meV_per_atom": 0, "magnetic_order": "antiferromagnetic", "kind_of_order_is_decided_in_this_method": false}, "notes_on_the_results": {"notes": ["The remaining notes are on the crystal's structure and ground state.", "The magnetic order is undecided, since the lowest states are too close to rank with confidence.", "The gap depends on the order: in r²SCAN+rVV10 and on the same k-points, another state, with a net moment of 7.0 μB per formula unit, has a gap that is 0.29 eV narrower.", "The ground state's band edges weren't searched for again with spin–orbit coupling, so its gap with that may be too wide."]}, "run_times": {"this_property": ["r²SCAN+rVV10 single point with electric field gradients (24 atoms, 72 k-points, spin-polarised): 2.0 min on 16 vCPUs (Intel Xeon)."]}}